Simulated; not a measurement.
{"formula": "Y3Cu4Si4", "space_group": "Immm", "property": "surface energy and work function", "of": {"face": "(0 0 1)", "terminations": ["Y, with 2 Cu at 0.52 Å beneath it as cut", "YSi2, with Y at 1.78 Å beneath it as cut"]}, "method": {"name": "r²SCAN on a slab", "program": "dft", "known_error": "In our r²SCAN tests, work functions were 0.2 eV too low on average and up to 0.7 (37 faces of 16 crystals), and five elements' mean surface energies within 21% of measurement; compounds' are untested."}, "notes": ["The surface stress is rough: in our test on one face of a metal, it went from 0.8 to 1.9 N/m with the mesh and the thickness.", "The cut breaks 18.6 Y–Si (2.95 to 2.98 Å), 14.8 Y–Cu (3.33 Å), 7.4 Cu–Si (2.45 Å) and 3.7 Y–Y (3.56 Å) bonds per nm², for the two new faces together.", "The slab's two sides differ, so its energy and stress are their means, and any pair of numbers is in the order of the terminations.", "The slab is bare and stoichiometric. A learned potential (PET-OMat) chose its cut and starting positions, from which r²SCAN relaxed it, with its middle held. A reconstruction may have been missed, and no other thickness was tried."], "structure": {"cell": {"a": 4.129, "b": 6.526, "c": 13.664}, "sites": [["Y", "2a", 0, 0, 0], ["Y", "4j", 0.5, 0, 0.3696], ["Cu", "8l", 0, 0.3107, 0.3315], ["Si", "4h", 0, 0.1842, 0.5], ["Si", "4i", 0, 0, 0.2162]], "relaxed_in": "r²SCAN", "starting_structure": "a calculated one from the Materials Project", "slab": {"atoms": 22, "thickness_A": 13.7, "surface_cell": {"a": 4.13, "b": 6.53, "gamma": 90.0}}}, "values": {"mean_surface_energy_J_per_m2": 1.67, "work_function_eV": [2.62, 4.2], "mean_tensile_surface_stress_averaged_over_directions_N_per_m": 1.6, "outer_atoms_move_out_from_slab_middle_A": [{"Y": -0.02}, {"Y": 0.06, "Si": -0.01}]}, "ground_state": {"method": "r²SCAN", "program": "dft", "energy_above_hull_meV_per_atom": 13, "magnetic_order": "none"}, "notes_on_the_results": {"notes": ["Another cut of this face gives 1.62 J/m², as the mean of its two sides."]}, "run_times": {"this_property": ["The learned potential PET-OMat, first guess at the structure, which DFT may not use (11 atoms): 11 s on 4 vCPUs (AMD EPYC).", "The learned potential PET-OMat, screening and relaxations of candidate slabs, 3 runs (at most 112 atoms): from 46 s (1 face) to 4.7 min (13 faces) on 16 vCPUs, summing to 6.5 min.", "r²SCAN relaxation in a fixed cell, 4 runs (cell with vacuum, 5 steps): from 34 s (22 atoms, 54 k-points) to 71 s (55 atoms, 20 k-points) on 16 vCPUs (AMD EPYC), summing to 3.8 min.", "r²SCAN single point, 8 runs: from 34 s (11 atoms, 1,092 k-points) to 75 s (55 atoms, 42 k-points, cell with vacuum) on 16 vCPUs (AMD EPYC), summing to 7.2 min.", "Together these used 4.7 vCPU-hours.", "These runs were for 4 cuts of its faces together."]}}